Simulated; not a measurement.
{"title": "Ru dissolved in NbSi₂", "series": ["Guests in NbSi₂, between the sites", "Guests in NbSi₂, on the Nb site", "Guests in NbSi₂, on the Si site", "Ru in silicides, between the sites", "Ru in silicides, on a metal's site", "Ru in silicides, on a non-metal's site"], "method": "Plane-wave PAW DFT in our DFT code, in a neutral periodic cell of the ideal crystal, of fixed size, at 0 K, with no zero-point energy or spin–orbit coupling. The learned potential PET-OMat-S 1.0 proposed starting structures, and gives none of the values. r²SCAN relaxed them with quicker settings: a 2×2×2 k-mesh, a smearing of 0.2 eV, coarser grids, larger cores for a host's late metals, and plane waves that fade out around 390 eV. r²SCAN's energies are single points at those structures, on a 5×5×5 mesh (interpolated from a coarser one) with that cutoff at 450 eV and a search for lower electronic and magnetic states, and are extrapolated from a smearing of 0.1 eV to none. PBEsol, RPBE and optB86b-vdW gave single points on the coarse mesh, with spin only where r²SCAN has moments and with those structures stretched to each one's own lattice, and take r²SCAN's correction for the mesh.", "definitions": "A solution energy is that of putting one guest atom in the crystal, and is positive where that costs energy. The guest comes from hexagonal close-packed Ru. A removed host atom goes to a reservoir at either of two limits. Each is where the host meets that pure element (body-centred cubic Nb; diamond-cubic Si) or, if that comes first, where the other element's vacancies cost nothing. Each method has its own limits, which are named as in r²SCAN. These are outer bounds, which ignore antisites, the host's other compounds and any that the guest would form. A relaxation volume is by how much the defect would swell the crystal at a fixed shape (which the bulk modulus also assumes), from the cell's pressure. The strain energy is roughly what that swelling would take off the solution energy, and hasn't been taken off. A route's highest saddle includes the making of any vacancy, and so is its activation energy in equilibrium, along its easiest direction. Routes and sites that aren't listed aren't compared, and may be lower.", "known_errors": "These solution energies haven't been checked against measurements. Interstitials' barriers in compounds haven't been checked against measurements. In compounds, activation energies were on average 51% off the measured ones, and 9 of 10 were too high. That misses our mark for the values. In tests, a final mesh 1.6 times as dense moved 9 solution energies by 0.03 eV on average (0.9% of their size, and 0.06 eV at most). Cells of twice the size moved 15 solution energies by 0.05 eV on average (1.4% of their size, and 0.19 eV at most). VASP in our DFT code's place moved 9 solution energies by 0.01 eV on average (0.3% of their size, and 0.03 eV at most).", "doubts": ["Some of these results are doubtful; see the notes after them."], "host": {"name": "NbSi₂", "structure": "CrSi₂ type", "space_group": "P6_222 (180)", "r²SCAN lattice constants, Å": [4.795, 4.795, 6.582], "r²SCAN bulk modulus, GPa": 185, "supercell": "162 sites, at least 13.16 Å from their images", "formation energy, eV per atom": {"r²SCAN": -0.54, "PBEsol": -0.66, "RPBE": -0.53, "optB86b-vdW": -0.53}, "r²SCAN mean Bader charges, e": {"Nb": 0.9, "Si": -0.45}, "r²SCAN chemical potentials, in eV from the pure elements'": {"Nb-rich": {"Nb": 0.0, "Si": -0.8}, "Si-rich": {"Nb": -1.61, "Si": 0.0}}}, "sites": {"on the Nb site": {"solution energy, eV": {"against pure Nb": {"r²SCAN": 0.85, "PBEsol": 0.77, "RPBE": 0.76, "optB86b-vdW": 0.82}, "Nb-rich": {"r²SCAN": 0.85, "PBEsol": 0.77, "RPBE": 0.76, "optB86b-vdW": 0.82}, "Si-rich": {"r²SCAN": -0.76, "PBEsol": -1.2, "RPBE": -0.82, "optB86b-vdW": -0.78}}, "agreement": "r²SCAN, PBEsol, RPBE and optB86b-vdW put its value against pure Nb from 0.76 to 0.85 eV, a spread of 11% of r²SCAN's value.", "in r²SCAN": {"guest's nearest atoms' distances, Å": {"Si": [2.57, 2.58, 2.58, 2.58, 2.71, 2.71, 2.72, 2.72, 2.86, 2.87], "Nb": [3.26, 3.26, 3.26, 3.26]}, "guest's Bader charge, e": -0.6, "guest's Bader volume, Å³": 17.0, "guest's moment, μB": 0.0, "relaxation volume, Å³": -6.1, "those distances in the perfect crystal, Å": {"Si": [2.61, 2.61, 2.61, 2.61, 2.74, 2.74, 2.74, 2.74, 2.84, 2.84], "Nb": [3.25, 3.25, 3.25, 3.25]}, "guest's distance from the site, Å": 0.0, "largest move of a host atom, Å": 0.05, "strain energy of the fixed cell, eV": 0.01, "atoms around the guest (x y z from it, Å)": "Si 1.22 -0.63 -2.18; Si 1.22 0.63 2.18; Si -1.22 0.63 -2.18; Si -1.22 -0.63 2.18; Si 2.37 -1.32 0.02; Si 2.37 1.32 -0.01; Si -2.37 1.32 0.02; Si -2.37 -1.32 -0.01; Si 0.00 -2.86 0.00; Si 0.00 2.87 0.00; Nb -1.21 -2.08 -2.20; Nb 1.21 2.08 -2.20; Nb 1.21 -2.08 2.20; Nb -1.21 2.08 2.20"}}, "on the Si site": {"solution energy, eV": {"against pure Si": {"r²SCAN": 1.91, "PBEsol": 2.06, "RPBE": 1.75, "optB86b-vdW": 1.84}, "Nb-rich": {"r²SCAN": 1.11, "PBEsol": 1.07, "RPBE": 0.96, "optB86b-vdW": 1.04}, "Si-rich": {"r²SCAN": 1.91, "PBEsol": 2.06, "RPBE": 1.75, "optB86b-vdW": 1.84}}, "agreement": "r²SCAN, PBEsol, RPBE and optB86b-vdW put its value against pure Si from 1.75 to 2.06 eV, a spread of 16% of r²SCAN's value.", "in r²SCAN": {"guest's nearest atoms' distances, Å": {"Si": [2.53, 2.53, 2.59, 2.73, 2.73, 3.16, 3.16], "Nb": [2.67, 2.67, 2.76, 2.76, 2.85]}, "guest's Bader charge, e": -0.74, "guest's Bader volume, Å³": 16.5, "guest's moment, μB": 0.0, "relaxation volume, Å³": 3.6, "those distances in the perfect crystal, Å": {"Si": [2.56, 2.56, 2.63, 2.84, 2.84, 3.16, 3.16], "Nb": [2.61, 2.61, 2.74, 2.74, 2.84]}, "guest's distance from the site, Å": 0.02, "largest move of a host atom, Å": 0.1, "strain energy of the fixed cell, eV": 0.0, "atoms around the guest (x y z from it, Å)": "Si -1.13 0.64 2.17; Si -0.01 -1.30 -2.17; Si -2.25 -1.30 0.00; Nb 0.05 1.42 -2.26; Nb 1.26 -0.67 2.26; Si 0.10 2.73 0.03; Si 2.42 -1.28 -0.03; Nb 0.03 -2.75 0.00; Nb -2.37 1.41 0.00; Nb 2.47 1.43 0.00; Si -1.15 -1.96 2.19; Si -2.28 -0.02 -2.19; Si 2.48 0.01 -2.20; Si 1.24 2.15 2.20"}}, "added, as an interstitial": {"solution energy, eV": {"r²SCAN": 2.43, "PBEsol": 2.64, "RPBE": 2.37, "optB86b-vdW": 2.43}, "agreement": "r²SCAN, PBEsol, RPBE and optB86b-vdW put it from 2.37 to 2.64 eV, a spread of 11% of r²SCAN's value.", "in r²SCAN": {"form": "The guest lies off the sites, 1.79 Å from the nearest.", "guest's nearest atoms' distances, Å": {"Si": [2.21, 2.21, 2.21, 2.21], "Nb": [2.73, 2.73, 2.73, 2.73]}, "guest's Bader charge, e": -2.36, "guest's Bader volume, Å³": 19.3, "guest's moment, μB": 0.0, "relaxation volume, Å³": 21.2, "atoms around the guest (x y z from it, Å)": "Si 1.56 0.81 -1.33; Si -1.56 -0.81 -1.33; Si -1.56 0.81 1.33; Si 1.56 -0.81 1.33; Nb -1.28 2.15 -1.09; Nb 1.28 -2.15 -1.09; Nb 1.28 2.15 1.10; Nb -1.28 -2.15 1.10; Nb 0.00 0.00 -3.24; Nb 0.00 0.00 3.24", "strain energy of the fixed cell, eV": 0.11}}}, "compared": {"Nb-rich": {"lowest of these sites": {"r²SCAN": "Nb site", "PBEsol": "Nb site", "RPBE": "Nb site", "optB86b-vdW": "Nb site"}, "each route's highest saddle over the guest on its lowest site, eV": {"as an interstitial": {"r²SCAN": 3.29, "PBEsol": 3.59, "RPBE": 3.33, "optB86b-vdW": 3.37}, "by Nb vacancies": {"r²SCAN": 8.76, "PBEsol": 8.65, "RPBE": 8.12, "optB86b-vdW": 8.28}}, "lowest of these routes": {"r²SCAN": "as an interstitial", "PBEsol": "as an interstitial", "RPBE": "as an interstitial", "optB86b-vdW": "as an interstitial"}}, "Si-rich": {"lowest of these sites": {"r²SCAN": "Nb site", "PBEsol": "Nb site", "RPBE": "Nb site", "optB86b-vdW": "Nb site"}, "each route's highest saddle over the guest on its lowest site, eV": {"as an interstitial": {"r²SCAN": 4.9, "PBEsol": 5.57, "RPBE": 4.91, "optB86b-vdW": 4.97}, "by Nb vacancies": {"r²SCAN": 7.15, "PBEsol": 6.68, "RPBE": 6.54, "optB86b-vdW": 6.68}}, "lowest of these routes": {"r²SCAN": "as an interstitial", "PBEsol": "as an interstitial", "RPBE": "as an interstitial", "optB86b-vdW": "as an interstitial"}}}, "notes_on_the_results": {"doubts": ["The route by Nb vacancies has doubts, which its own record lists."]}, "run_times": ["r²SCAN relaxation of the perfect supercell, in our DFT code (162 atoms): 75 s on 16 vCPUs (AMD EPYC).", "r²SCAN single points at the full cutoff, on the fine mesh with a search for lower electronic states, and on the coarse mesh, in our DFT code, 6 runs (162 to 163 atoms): 38 to 47 s each on one H100.", "single points in PBEsol, RPBE, optB86b-vdW, in our DFT code, 4 runs (162 to 163 atoms): 12 to 26 s each on one H100.", "relaxations of a reference crystal or molecule in each functional, in our DFT code, 8 runs (1 to 9 atoms): 4 to 49 s each on 8 vCPUs (AMD EPYC, AMD EPYC 9755).", "a search for single sites' forms with the learned potential PET-OMat-S 1.0, which only proposes structures, 2 runs (162 atoms): 55 to 58 s each on 4 vCPUs (AMD EPYC).", "r²SCAN relaxations of one site, in our DFT code, 2 runs (162 atoms): 367 to 398 s each on 8 vCPUs (AMD EPYC 9755).", "a search for forms and paths with the learned potential PET-OMat-S 1.0, which only proposes structures (163 atoms): 1,487 s on 8 vCPUs (AMD EPYC).", "a stretch of the search for the lowest path, which is many r²SCAN relaxations and elastic bands, in our DFT code (163 atoms): 218 s on one H100."]}